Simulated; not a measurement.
{"formula": "ThPd2Si2", "space_group": "I4/mmm", "property": "plasma frequency and Fermi velocity", "method": {"name": "r²SCAN", "program": "The DFT code and BoltzTraP2 26.3.1", "known_error": "In our tests on 28 metals, its plasma frequencies missed the measured ones by 13% in the median and were mostly too high, most of all in the magnets Fe and FeSn, at 1.7 and 2.6 times the measured."}, "notes": ["BoltzTraP2 interpolated the bands from 210 irreducible k-points. The sums over the Fermi surface are at 300 K, without spin–orbit coupling. The plasma frequency is Drude's, unscreened. All electrons are taken to have one mean free path λ, which isn't calculated. Correlations that make electrons heavier are left out."], "caution": "The crystal's structure or ground state is in some doubt; see the notes after the results.", "structure": {"cell": {"a": 4.224, "c": 10.006}, "sites": [["Th", "2a", 0, 0, 0], ["Pd", "4d", 0, 0.5, 0.25], ["Si", "4e", 0, 0, 0.3815]], "relaxed_in": "r²SCAN", "starting_structure": "a calculated one from the Materials Project"}, "values": {"plasma_frequency_eV": 4.96, "rms_fermi_velocity_1e5_m_per_s": 6.29, "resistivity_times_mean_free_path_1e-16_ohm_m2": 12.8, "lowest_plasma_frequency_eV": 4.4, "highest_plasma_frequency_eV": 5.93, "resistivity_times_mean_free_path_along_best_axis_1e-16_ohm_m2": 9.29, "resistivity_times_mean_free_path_along_worst_axis_1e-16_ohm_m2": 15.8}, "ground_state": {"method": "r²SCAN", "program": "dft", "energy_above_hull_meV_per_atom": 0, "magnetic_order": "none"}, "notes_on_the_results": {"notes": ["The plasma frequency is 4.40 eV in the ab plane and 5.93 along c, with a root mean square of 4.96. On their own k-mesh, these sums have 0.42 states per eV and atom at the Fermi level.", "The resistivity times λ is 15.8 × 10⁻¹⁶ Ω m² in the ab plane and 9.29 along c, with a harmonic mean of 12.8.", "The remaining notes are on the crystal's structure and ground state.", "Learned potentials relaxed some other structures of this formula and put them higher, and DFT didn't calculate them, so one may still be lower."]}, "run_times": {"this_property": ["r²SCAN single point with band energies, 3 runs (5 atoms, 512 k-points): from 10 s (bands at 89 k-points) to 16 s (bands at 320 k-points) on 4 vCPUs (AMD EPYC), summing to 39 s.", "BoltzTraP2, band interpolation and Boltzmann transport, 2 runs (5 atoms, 4 bands): 8 s (89 irreducible k-points) and 8 s (210 irreducible k-points) on 4 vCPUs (AMD EPYC).", "Together these used 3.7 vCPU-minutes."]}}